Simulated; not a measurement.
{"formula": "Sr3Ga4Al7", "space_group": "C2/m", "property": "orbital make-up of the electronic states", "method": {"name": "r²SCAN, with Löwdin's projections of the states", "program": "our DFT code", "known_error": "In our tests on 61 crystals, our DFT code and VASP agreed within 0.05 eV on a centre and 1 point on a share nine times in ten, but another choice of orbitals often changes a share by 10 to 60% of itself, and typically moves a centre by 0.1 eV, or by 0.3 for an early metal's d and 0.7 for a metal's p."}, "notes": ["Our DFT code projects the states on free atoms' orbitals, made orthogonal by Löwdin's method, and our own script averages over energy, so counts and shares are approximate.", "A shell's centre is the mean energy of the middle 80% of its filled states, over all its element's atoms, and its marks are the means around their 10% and 90% points. Its count includes its share of the bonds, so a formally empty shell has one too.", "Energies are from the Fermi level, and states are counted down to −17 eV. A shell may have gaps between its marks, so its centre is a mean and needn't be a level. Weight in a distant band can pull a mark far out, and the centre too.", "Densities of states are of both spins, and are converged to about 5%, except beside narrow peaks and in dips. Those at the Fermi level are averaged over about 0.1 eV, so beside a steep edge they take in its tail.", "The rest of the states lies in shells that aren't named, such as most elements' outer s, or in no orbital, as between the atoms. Most metals' empty p shells aren't projected on, so their neighbours' counts and shares take in part of that weight.", "The empty d shell of Sr is projected on for the shares, and not for the counts.", "The d shell of Sr is wide enough to take in part of the neighbours' states, so its weight at the Fermi level can be too high."], "values": {"filled_shells": {"Ga 4s": {"electrons_per_atom": 1.2, "centre_eV": -6.59, "lower_mark_eV": -9.1, "upper_mark_eV": -2.1}, "Ga 4p": {"electrons_per_atom": 2.5, "centre_eV": -2.93, "lower_mark_eV": -6.6, "upper_mark_eV": -0.7}, "Al 3p": {"electrons_per_atom": 2.2, "centre_eV": -3.3, "lower_mark_eV": -7.8, "upper_mark_eV": -0.8}}, "states_at_the_fermi_level_per_eV_per_atom": 0.28, "mean_states_per_eV_per_atom_in_ranges_from_the_fermi_level": {"−1.5 to 0 eV": 0.37, "−0.3 to 0 eV": 0.31, "0 to 0.3 eV": 0.29, "0 to 1.5 eV": 0.35}, "shares_at_the_fermi_level_percent": {"Al 3p": 34, "Sr 4d": 23, "Ga 4p": 21, "Ga 4s": 4, "the rest": 17}, "states_at_the_fermi_level_per_eV_per_atom_of_its_element": {"Sr 4d": 0.31, "Ga 4s": 0.036, "Ga 4p": 0.21, "Al 3p": 0.19}}, "structure": {"cell": {"a": 16.417, "b": 4.391, "c": 10.129, "beta": 126.06}, "sites": [["Sr", "2a", 0, 0, 0], ["Sr", "4i", 0.311, 0, 0.3086], ["Ga", "4i", 0.1339, 0, 0.8554], ["Ga", "4i", 0.342, 0, 0.7175], ["Al", "2c", 0, 0, 0.5], ["Al", "4i", 0.1505, 0, 0.4238], ["Al", "4i", 0.3314, 0, 0.9744], ["Al", "4i", 0.4968, 0, 0.7067]], "relaxed_in": "r²SCAN", "starting_structure": "a calculated one from the Alexandria database"}, "ground_state": {"method": "r²SCAN", "program": "our DFT code", "energy_above_hull_meV_per_atom": 86, "magnetic_order": "none"}, "notes_on_the_results": {"notes": ["Within 1.5 eV of the Fermi level the density of states, per eV and atom and averaged over about 0.1 eV, is highest (0.49) at the lower end of that range. Within 1.5 eV of the Fermi level it is lowest (0.27) at +0.05 eV."]}, "run_times": {"this_property": ["Our DFT code, r²SCAN single point with density of states, 2 runs (14 atoms, 9×9×9 k-mesh, 16×16×16 k-mesh for the density of states): 2.5 to 4.0 min each on 16 vCPUs.", "Of these, the runs added for the analysis of the shells (methods run: r²SCAN) used 39 vCPU-minutes.", "Of these, the runs added for the analysis of the Fermi level (methods run: r²SCAN) used 64 vCPU-minutes.", "A calculation may also rest on runs that weren't added for it."]}}